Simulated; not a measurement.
{"formula": "Mg4NiSn", "space_group": "Immm", "property": "relaxed structure and formation energy", "method": {"name": "r²SCAN", "program": "dft", "known_error": "On alloys and other crystals with few anions or none in our tests, it missed measured formation enthalpies by 0.05 eV per atom and volumes by 1.5% on average. Its competing phases and elements may have used any of our builds. Put on one zero, their energies agreed within 0.13 meV per atom in nine of ten, but about one magnetic run in fifty ended in another state."}, "notes": ["A learned potential took the relaxation's first steps, and DFT finished it. No distortion of lower symmetry was looked for, except any that an order of spins or orbitals brings, so the crystal may be unstable against one.", "The values with spin–orbit coupling rest on a further run, with no atom moved. All the others leave it out.", "The hull is built from a list of measured and predicted phases of these elements, in the same method. Most of those were relaxed by a learned potential and then loosely by DFT, which in a few left the potential's cell as it was.", "In our tests the cohesive energies of 22 transition metals missed by 0.4 eV per atom on average, and a compound carries its elements' errors in proportion.", "The states at the Fermi level are averaged over about 0.1 eV.", "A label such as Mg1 counts that element's sites, in the structure's order.", "The formation energy is relative to hcp Mg, ferromagnetic fcc Ni and grey Sn.", "Our list of phases has no other structure of this formula, so none was compared.", "r²SCAN puts grey tin, the reference for Sn, about 0.1 eV per atom too far below white tin, the metal (against the real difference in Mehl et al., arXiv:2010.07168). So a metal's formation energy can be about 0.1 eV too high for each Sn atom, as our fit to measured intermetallics also finds, with a wide scatter. That changes its energy above the hull only where elemental Sn is a competing phase."], "values": {"formation_energy_eV_per_atom": -0.15, "energy_above_hull_meV_per_atom": 41, "cohesive_energy_eV_per_atom": 2.61, "band_gap_eV": 0.0, "states_at_fermi_level_per_eV_per_atom": 0.24, "unenhanced_sommerfeld_coefficient_mJ_per_K2_per_mol_of_atoms": 0.57, "density_g_per_cm3": 3.73, "volume_Å3_per_atom": 20.4, "magnetic_order": "none", "formation_energy_with_spin_orbit_eV_per_atom": -0.15, "band_gap_with_spin_orbit_eV": 0.0, "states_at_fermi_level_with_spin_orbit_per_eV_per_atom": 0.25, "dimensions_of_bonding": 3, "is_polar": false, "nearest_neighbours_Å": {"Ni–Ni": 2.23, "Mg–Ni": 2.5, "Mg–Sn": 2.93}, "neighbours": {"Mg1": "2 Ni at 2.50 Å (69° apart), 2 Sn at 2.93 Å and 7 Mg (1 at 3.00, 2 at 3.06 and 4 at 3.09 Å)", "Mg2": "2 Ni at 2.67 Å (64° apart), 8 Mg (2 at 3.06, 4 at 3.09 and 2 at 3.34 Å) and 4 Sn (2 at 3.23 and 2 at 3.57 Å)", "Mg3": "2 Ni at 2.68 Å (49° apart), 3 Sn (1 at 3.05 and 2 at 3.23 Å) and 7 Mg at 3.09 to 3.49 Å", "Ni": "2 Ni at 2.23 and 2.82 Å and 8 Mg (2 at 2.50, 2 at 2.67 and 4 at 2.68 Å)", "Sn": "12 Mg at 2.93 to 3.57 Å [anticuboctahedron]"}, "lowest_mixture_of_other_formulas": [{"formula": "Mg2Ni", "space_group": "P6_222", "share_of_atoms": 0.5, "formation_energy_eV_per_atom": -0.123, "structure_is_from": "the Materials Project"}, {"formula": "Mg2Sn", "space_group": "Fm-3m", "share_of_atoms": 0.5, "formation_energy_eV_per_atom": -0.26, "structure_is_from": "the Materials Project"}], "energy_above_that_mixture_meV_per_atom": 41}, "structure": {"cell": {"a": 5.058, "b": 7.122, "c": 13.59}, "sites": [["Mg", "4g", 0, 0.2893, 0], ["Mg", "4i", 0, 0, 0.1667], ["Mg", "8l", 0, 0.2607, 0.3714], ["Ni", "4e", 0.2791, 0, 0], ["Sn", "4j", 0.5, 0, 0.3148]], "relaxed_in": "r²SCAN", "before_relaxation": {"source": "a calculated one from the Alexandria database", "space_group": "Immm", "cell": {"a": 5.134, "b": 7.125, "c": 13.608}, "sites": [["Mg", "4g", 0, 0.2921, 0], ["Mg", "4i", 0, 0, 0.1685], ["Mg", "8l", 0, 0.253, 0.374], ["Ni", "4e", 0.2771, 0, 0], ["Sn", "4j", 0.5, 0, 0.3113]]}}, "notes_on_the_results": {"notes": ["The relaxed crystal is itself among the listed phases, one from Alexandria.", "No lower state came from starting with parallel or opposed spins.", "Its electrons could fill whole bands, but these overlap the next by at least 1.01 eV."]}, "run_times": {"relaxation_and_ground_state": ["The learned potential PET-OMat, first guess at the structure, which DFT may not use (12 atoms): 7 s on 4 vCPUs (AMD EPYC).", "r²SCAN single point, 9 runs (12 atoms): from 11 s (135 k-points, light settings) to 31 s (135 k-points, spin-polarised, light settings) on 4 vCPUs (AMD EPYC), summing to 2.7 min.", "r²SCAN single point, 5 runs: from 9 s (12 atoms, 360 k-points) to 20 s (24 atoms, 120 k-points, spin-polarised, light settings) on 16 vCPUs (AMD EPYC), summing to 80 s.", "r²SCAN relaxation, 2 runs (12 atoms): 12 s (360 k-points, 4 steps) and 13 s (160 k-points, 6 steps) on 16 vCPUs (AMD EPYC).", "r²SCAN single point with band energies (12 atoms, 192 k-points, bands at 162 k-points): 16 s on 16 vCPUs (AMD EPYC).", "r²SCAN single point with density of states (12 atoms, 96 k-points, 768-point k-mesh for the density of states): 10 s on 16 vCPUs (AMD EPYC).", "r²SCAN+SOC single point with density of states (12 atoms, 96 k-points, 768-point k-mesh for the density of states): 29 s on 16 vCPUs (AMD EPYC).", "Together these used 54 vCPU-minutes."]}}